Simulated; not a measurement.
{"formula": "Sr2Ca2Sb2S", "space_group": "I4/mmm", "property": "infrared spectrum", "method": {"name": "r²SCAN+rVV10, from the harmonic vibrations at Γ and the Born charges, with the response to a field in r²SCAN", "program": "dft", "known_error": "In our tests of r²SCAN on 200 measured infrared and Raman lines of 41 crystals, half of the frequencies were within 1.6% and nine in ten within 7%, soft ones worst, but no intensity was compared with a measurement."}, "notes": ["By symmetry, the optical modes are 2A1g + 2Eg, seen in Raman spectra alone; 3A2u + 4Eu, seen in infrared spectra alone; and B2u, seen in neither.", "Only a few kinds of bond are examined in naming a mode's motion, so it may also stretch others.", "The lines are at their harmonic, transverse frequencies. Stability away from Γ wasn't calculated. Intensities are areas, averaged over directions and for a mole of the formula as it's written. A relative one has the largest as 100, and is null where symmetry forbids the line. Brackets give the direction of the field that is absorbed. Only the main shares of the kinetic energy are given.", "The values leave out spin–orbit coupling.", "The remaining notes are on the crystal's structure and ground state.", "Without spin–orbit coupling, a narrow gap in r²SCAN+rVV10 of a compound of Sb, Te, Hg or Tl can be too wide as well as too narrow.", "With spin–orbit coupling a gap in r²SCAN+rVV10 is usually too narrow, so it needn't be nearer the real one than the gap without."], "values": {"infrared_active_lines": 7, "strongest_line_cm-1": 419, "its_intensity_km_per_mol": 738, "total_intensity_km_per_mol": 2496, "highest_polar_longitudinal_frequency_cm-1": 432, "lines": [{"frequency_cm-1": 51, "symmetry": "Eu (⊥ c)", "relative_intensity": 53, "raman_active": false, "kinetic_energy": "Sr 66%, Sb 28%"}, {"frequency_cm-1": 67, "symmetry": "Eg", "relative_intensity": null, "raman_active": true, "kinetic_energy": "Sb 95%"}, {"frequency_cm-1": 69, "symmetry": "Eg", "relative_intensity": null, "raman_active": true, "kinetic_energy": "Sr 95%"}, {"frequency_cm-1": 94, "symmetry": "B2u", "relative_intensity": null, "raman_active": false, "kinetic_energy": "Ca 100%"}, {"frequency_cm-1": 99, "symmetry": "Eu (⊥ c)", "relative_intensity": 71, "raman_active": false, "kinetic_energy": "Ca 73%, Sb 23%"}, {"frequency_cm-1": 112, "symmetry": "A1g", "relative_intensity": null, "raman_active": true, "kinetic_energy": "Sb 92%"}, {"frequency_cm-1": 122, "symmetry": "A2u (∥ c)", "relative_intensity": 48, "raman_active": false, "kinetic_energy": "Sb 54%, Sr 27%, Ca 17%"}, {"frequency_cm-1": 137, "symmetry": "A1g", "relative_intensity": null, "raman_active": true, "kinetic_energy": "Sr 92%"}, {"frequency_cm-1": 145, "symmetry": "Eu (⊥ c)", "relative_intensity": 25, "raman_active": false, "kinetic_energy": "Ca 60%, S 36%"}, {"frequency_cm-1": 166, "symmetry": "A2u (∥ c)", "relative_intensity": 8, "raman_active": false, "kinetic_energy": "Ca 67%, Sr 27%"}, {"frequency_cm-1": 193, "symmetry": "A2u (∥ c)", "relative_intensity": 33, "raman_active": false, "kinetic_energy": "S 87%"}, {"frequency_cm-1": 419, "symmetry": "Eu (⊥ c)", "relative_intensity": 100, "raman_active": false, "kinetic_energy": "S 53%, Ca 47%", "motion": "stretches Ca–S"}]}, "structure": {"cell": {"a": 5.161, "c": 17.11}, "sites": [["Sr", "4e", 0, 0, 0.1751], ["Ca", "4c", 0, 0.5, 0], ["Sb", "4e", 0, 0, 0.3691], ["S", "2a", 0, 0, 0]], "relaxed_in": "r²SCAN+rVV10", "starting_structure": "a calculated one from the Alexandria database"}, "ground_state": {"method": "r²SCAN+rVV10", "program": "dft", "energy_above_hull_meV_per_atom": 22, "magnetic_order": "none"}, "notes_on_the_results": {"notes": ["The Born charges, as means over directions and each element's atoms, are 2.43 for Sr, 2.30 for Ca, −3.25 for Sb and −2.95 for S. A line's dipole needn't follow from the mean Born charges, since their principal values run from 1.93 to 2.79 for Ca."]}, "run_times": {"this_property": ["r²SCAN+rVV10 finite-difference Γ-point phonons with their ground state (7 atoms, 100 k-points): 17 s on 16 vCPUs (AMD EPYC).", "r²SCAN DFPT permittivity and Born charges with their ground state (7 atoms, 100 k-points, further k-points of its own for the field's response): 29 s on 16 vCPUs (Intel Xeon).", "Together these used 12 vCPU-minutes."]}}